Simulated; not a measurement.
{"formula": "RbSr2Cr2F11", "space_group": "I4/mmm", "property": "refractive index and optical absorption", "method": {"name": "r²SCAN+U by independent particles, moved to HSE06's gap, without excitons, local fields, phonons or spin–orbit coupling", "program": "dft", "known_error": "We have no test on magnets, and in our tests on 54 other crystals with direct gaps over 1.2 eV, it missed the refractive index measured below the gap by 3% on average."}, "notes": ["In a magnet one shift for all transitions is crude, and those within an ion's own shell, which colour many such crystals, are missing.", "The onsets share the error of HSE06's gap. In our tests on 44 magnetic insulators of 3d metals, HSE06 missed the measured gap, mostly an edge of absorption, by 0.7 eV on average, and was usually too wide.", "Coordinates of k are in the reciprocal axes of the conventional cell.", "The remaining notes are on the crystal's structure and ground state.", "In our tests on five chlorides and bromides, the gap in r²SCAN with a U was up to 1.5 eV too narrow. We have tested no fluoride, whose gap may be several eV too narrow.", "r²SCAN+U can choose the wrong magnetic order, or give one to a crystal that really has none."], "caution": "Some of these results are doubtful; see the notes after them.", "values": {"refractive_index_at_long_wavelengths": 1.48, "electronic_permittivity": 2.18, "refractive_index_at_589_nm": 1.48, "refractive_index_at_589_nm_by_polarisation": {"across c": 1.49, "along c": 1.48}, "birefringence_at_long_wavelengths": 0.002, "birefringence_at_589_nm": 0.001, "abbe_number": 80, "onset_of_direct_absorption_at_1_per_μm_eV": 6.89, "onset_above_band_gap_eV": 0.92, "onset_of_direct_absorption_at_10_per_μm_eV": 6.92, "direct_absorption_at_589_nm_per_μm": 0, "efficiency_of_an_ideal_solar_cell_0.5_μm_thick_by_direct_absorption_percent": 0.0}, "structure": {"cell": {"a": 5.726, "c": 14.971}, "sites": [["Rb", "2a", 0, 0, 0], ["Sr", "4d", 0, 0.5, 0.25], ["Cr", "4e", 0, 0, 0.3727], ["F", "2b", 0, 0, 0.5], ["F", "4e", 0, 0, 0.2472], ["F", "16m", 0.2343, 0.2343, 0.3624]], "relaxed_in": "r²SCAN+U (U = 1 eV on Cr)", "starting_structure": "a calculated one, made by putting other elements into a structure from the Materials Project or the Crystallography Open Database and relaxing it with the learned potential PET-OMat"}, "ground_state": {"method": "r²SCAN+U", "program": "dft", "energy_above_hull_meV_per_atom": 4, "magnetic_order": "antiferromagnetic"}, "notes_on_the_results": {"notes": ["Every transition is moved up by 1.79 eV, which makes the least direct gap 6.02 eV, as in HSE06. The band gap in HSE06 is 5.96 eV, and without phonons nothing is absorbed between the two.", "The transition across r²SCAN+U's least direct gap, at the zone-boundary point k = (0, 0, 1), is forbidden or nearly so: its Kane energy 2|p|²/m is under 0.01 eV. The first transition at that point whose mean Kane energy is 1 eV or more lies 2.80 eV higher.", "Direct absorption that is under 1 per μm, but can still matter in a thick piece, begins at the least direct gap of 6.02 eV.", "Some polarisation reaches 1 per μm at 6.16 eV, but from 6.20 to 6.87 eV none does, and only at 6.92 eV do they all. By axis, it is first reached at 6.16 eV across c and 6.88 eV along c. In between, the strongest absorption falls back to 0.00 per μm, at 6.66 eV.", "Up to 13 eV, the mean ε₂, smoothed by 0.1 eV, has peaks of 0.33 at 7.0 eV, 1.7 at 8.8 eV and 2.7 at 10.2 eV.", "A weaker band lies below the main absorption, and the onset at 1 per μm may be either's."]}, "run_times": {"this_property": ["HSE06 single point with band energies (16 atoms, 32 k-points, bands at 3 k-points, spin-polarised): 61 s on 16 vCPUs (AMD EPYC).", "r²SCAN+U single point with independent-particle optics (16 atoms, 147 k-points, 139 bands, k·p interpolation between the k-points, spin-polarised): 4.5 min on 4 vCPUs (Intel Xeon).", "r²SCAN+U single point with independent-particle optics (16 atoms, 147 k-points, 1 k-point for the optics, 50 empty bands, spin-polarised): 2.9 min on 4 vCPUs (Intel Xeon).", "Together these used 46 vCPU-minutes."]}}